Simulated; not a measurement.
{"formula": "BaFePu2N4", "space_group": "Cmcm", "property": "orbital make-up of the electronic states", "method": {"name": "r²SCAN, with Löwdin's projections of the states", "program": "our DFT code", "known_error": "In our tests on 61 crystals, our DFT code and VASP agreed within 0.05 eV on a centre and 1 point on a share nine times in ten, but another choice of orbitals often changes a share by 10 to 60% of itself, and typically moves a centre by 0.1 eV, or by 0.3 for an early metal's d and 0.7 for a metal's p."}, "notes": ["Our DFT code projects the states on free atoms' orbitals, made orthogonal by Löwdin's method, and our own script averages over energy, so counts and shares are approximate.", "A shell's centre is the mean energy of the middle 80% of its filled states, over all its element's atoms, and its marks are the means around their 10% and 90% points. Its count includes its share of the bonds, so a formally empty shell has one too.", "What a shell has below the lowest energy that is counted, as in the 2s bands of N, O and F, is left out, so its count can be short.", "Energies are from the Fermi level, and states are counted down to −12 eV, or −17 for Ba 5p. A shell may have gaps between its marks, so its centre is a mean and needn't be a level. Weight in a distant band can pull a mark far out, and the centre too.", "In reality the 5f states of Pu are much changed by spin–orbit coupling and by correlation, which are left out, so their figures are only a rough guide.", "Densities of states are of both spins, and are converged to about 5%, except beside narrow peaks and in dips. Those at the Fermi level are averaged over about 0.1 eV, so beside a steep edge they take in its tail.", "The rest of the states lies in shells that aren't named, such as most elements' outer s, or in no orbital, as between the atoms. Most metals' empty p shells aren't projected on, so their neighbours' counts and shares take in part of that weight.", "The empty d shell of Ba is projected on for the shares, and not for the counts.", "The d shells of Ba and Pu are wide enough to take in part of the neighbours' states, so their weight in the filled states and at the Fermi level can be too high.", "These states are calculated without spin–orbit coupling, which would split Ba 5p.", "The remaining notes are on the crystal's structure and ground state.", "A partly filled 5f shell has several states in r²SCAN, and a calculation can end in one that is up to 0.1 eV per atom above the lowest, with another gap and another ranking of the magnetic orders. In our tests, r²SCAN's volumes for metals with moments on plutonium ran from 6% too small to 10% too large.", "The ground state's moments on plutonium are the spins alone, without the orbital moments that spin–orbit coupling brings. The real moments on plutonium, and their order, may be quite different, and in many such metals they vanish.", "DFT can miss strong correlation in the 5f bands of plutonium, so the real states at the Fermi level may be quite different.", "r²SCAN can give a metal moments that are too large, or that the real one lacks, and can choose the wrong order."], "caution": "The crystal's structure or ground state is in some doubt; see the notes after the results.", "structure": {"cell": {"a": 3.525, "b": 12.046, "c": 11.746}, "sites": [["Ba", "4c", 0, 0.0944, 0.25], ["Fe", "4c", 0, 0.827, 0.25], ["Pu", "8f", 0, 0.3676, 0.0522], ["N", "4a", 0, 0, 0], ["N", "4c", 0, 0.4107, 0.25], ["N", "8f", 0, 0.2529, 0.6067]], "relaxed_in": "r²SCAN", "starting_structure": "a calculated one from the Alexandria database"}, "values": {"filled_shells": {"Ba 5p": {"electrons_per_atom": 5.9, "centre_eV": -13.1, "lower_mark_eV": -14.5, "upper_mark_eV": -11.9}, "Fe 3d": {"electrons_per_atom": 6.1, "centre_eV": -3.74, "lower_mark_eV": -5.5, "upper_mark_eV": -1.0}, "Pu 6d": {"electrons_per_atom": 1.7, "centre_eV": -3.22, "lower_mark_eV": -5.1, "upper_mark_eV": -1.1}, "Pu 5f": {"electrons_per_atom": 5.0, "centre_eV": -1.47, "lower_mark_eV": -3.1, "upper_mark_eV": -0.6}, "N 2p": {"electrons_per_atom": 4.0, "centre_eV": -3.12, "lower_mark_eV": -5.0, "upper_mark_eV": -1.3}}, "states_at_the_fermi_level_per_eV_per_atom": 0.5, "mean_states_per_eV_per_atom_in_ranges_from_the_fermi_level": {"−1.5 to 0 eV": 0.86, "−0.3 to 0 eV": 0.38, "0 to 0.3 eV": 0.63, "0 to 1.5 eV": 0.65}, "shares_at_the_fermi_level_percent": {"Pu 5f": 64, "Fe 3d": 19, "Pu 6d": 9, "N 2p": 4, "Ba 5d": 3, "the rest": 2}, "states_at_the_fermi_level_per_eV_per_atom_of_its_element": {"Ba 5d": 0.12, "Fe 3d": 0.75, "Pu 6d": 0.18, "Pu 5f": 1.28, "N 2p": 0.041}}, "ground_state": {"method": "r²SCAN", "program": "our DFT code", "energy_above_hull_meV_per_atom": 0, "magnetic_order": "ferrimagnetic"}, "notes_on_the_results": {"notes": ["Within 1.5 eV of the Fermi level the density of states, per eV and atom and averaged over about 0.1 eV, is highest (1.52) at the lower end of that range. Within 1.5 eV of the Fermi level it is lowest (0.14) at −0.35 eV.", "The remaining notes are on the crystal's structure and ground state.", "Without a U, r²SCAN may turn an insulating nitride with moments into a metal: in our tests HSE06 opened a gap of over 0.3 eV in 12 of 40 such metals."]}, "run_times": {"this_property": ["Our DFT code, r²SCAN single point with density of states, 2 runs (16 atoms, 363 k-points, 2,166-point k-mesh for the density of states, spin-polarised): 2.7 to 3.1 min each on 16 vCPUs (AMD EPYC).", "Of these, the runs added for the analysis of the shells (methods run: r²SCAN) used 43 vCPU-minutes.", "Of these, the runs added for the analysis of the Fermi level (methods run: r²SCAN) used 50 vCPU-minutes.", "A calculation may also rest on runs that weren't added for it."]}}